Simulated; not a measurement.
{"formula": "NbSe2", "space_group": "P-6m2", "property": "relaxed structure and formation energy", "method": {"name": "r²SCAN+rVV10", "program": "dft", "known_error": "On layered crystals in our tests, it missed measured formation enthalpies by 0.08 eV per atom and volumes by 1.9% on average. Its competing phases and elements may have used any of our builds. Put on one zero, their energies agreed within 0.13 meV per atom in nine of ten, but about one magnetic run in fifty ended in another state."}, "notes": ["A learned potential took the relaxation's first steps, and DFT finished it. No distortion of lower symmetry was looked for, except any that an order of spins or orbitals brings, so the crystal may be unstable against one.", "The hull is built from a list of measured and predicted phases of these elements, in the same method. Most of those were relaxed by a learned potential and then loosely by DFT, which in a few left the potential's cell as it was.", "In our tests the cohesive energies of 22 transition metals missed by 0.4 eV per atom on average, and a compound carries its elements' errors in proportion.", "The states at the Fermi level are averaged over about 0.1 eV.", "A crystal with this formula and space group has been made, but this one began from another, predicted structure, and needn't have the same arrangement of atoms.", "The formation energy is relative to bcc Nb and trigonal Se.", "r²SCAN+rVV10 can give a metal moments that are too large, or that the real one lacks, and can choose the wrong order."], "caution": "Some of these results are doubtful; see the notes after them.", "values": {"formation_energy_eV_per_atom": -0.979, "energy_above_hull_meV_per_atom": 30, "cohesive_energy_eV_per_atom": 5.04, "band_gap_eV": 0.0, "states_at_fermi_level_per_eV_per_atom": 0.28, "unenhanced_sommerfeld_coefficient_mJ_per_K2_per_mol_of_atoms": 0.67, "density_g_per_cm3": 5.68, "volume_Å3_per_atom": 24.46, "magnetic_order": "ferromagnetic", "kind_of_order_is_decided_in_this_method": false, "net_moment_μB_per_formula_unit": 0.9, "dimensions_of_bonding": 2, "is_polar": false, "nearest_neighbours_Å": {"Nb–Se": 2.61}, "neighbours": {"Nb": "6 Se at 2.61 Å and 6 Nb at 3.47 Å [NbSe₆ trigonal prism]", "Se": "3 Nb at 2.61 Å"}, "lowest_mixture_of_other_formulas": [{"formula": "Nb7Se12", "space_group": "C2/m", "share_of_atoms": 0.704, "formation_energy_eV_per_atom": -1.029, "structure_is_by_analogy": true}, {"formula": "NbSe3", "space_group": "P2_1/m", "share_of_atoms": 0.296, "formation_energy_eV_per_atom": -0.801, "structure_is_from": "the Materials Project"}], "energy_above_that_mixture_meV_per_atom": -18}, "measured": ["Measured on NbSe2 (P63/mmc): Sommerfeld coefficient 6.83 mJ/(K²·mol of atoms).", "Measured on NbSe2 (P63/mmc): Sommerfeld coefficient 6.36 mJ/(K² mol of atoms) (from 0.6 to 10 K, by relaxation calorimetry, on a single crystal).", "Measured on NbSe2 (trigonal prismatic polymorph): band gap 0 eV (a metal, no gap).", "Measured on NbSe2 (P63/mmc): band gap 0 eV (a metal, no gap).", "Measured on NbSe2 (hexagonal, P63/mmc): density 6.3 g/cm³ (298 K).", "Measured on NbSe2 (P63/mmc): density 6.3 g/cm³.", "Measured on NbSe2 (R3m): volume 21.62 Å³/atom (diffraction)."], "structure": {"cell": {"a": 3.47, "c": 7.037}, "sites": [["Nb", "1a", 0, 0, 0], ["Se", "2h", "1/3", "2/3", 0.2373]], "relaxed_in": "r²SCAN+rVV10", "before_relaxation": {"source": "a calculated one from the Alexandria database", "space_group": "P-6m2", "cell": {"a": 3.478, "c": 7.281}, "sites": [["Nb", "1a", 0, 0, 0], ["Se", "2h", "1/3", "2/3", 0.2313]]}}, "notes_on_the_results": {"notes": ["In a separate calculation of its elastic constants at 0 K, a strain lowered the structure's energy, so it came out mechanically unstable. These values are for it undistorted.", "Through its 6 Se, Nb shares edges with 6 Nb.", "The strongest bonds, judged by their lengths, form layers, and the shortest contact between those is Se–Se at 3.70 Å.", "The crystal lies 30 meV per atom above another structure of this formula, a measured one (COD 1539310) in space group P6_3/mmc. That structure has a formation energy of −1.009 eV per atom and 22.5 Å³ per atom, and is listed with 6 atoms in its primitive cell. On its own mesh of k-points, that structure's gap is zero in r²SCAN+rVV10 (a full calculation may find another magnetic order, and a gap that differs by about 1 eV).", "The magnetic order is undecided, since the lowest states are too close to rank with confidence.", "It has no gap, as the valence and conduction bands overlap, by at least 0.60 eV."]}, "run_times": {"relaxation_and_ground_state": ["The learned potential PET-MAD, first guess at the structure, which DFT may not use (3 atoms): 13 s on 4 vCPUs (AMD EPYC).", "r²SCAN+rVV10 single point, 6 runs: from 6 s (3 atoms, 726 k-points, light settings) to 12 s (3 atoms, 1,152 k-points, spin-polarised, light settings) on 4 vCPUs (AMD EPYC), summing to 53 s.", "r²SCAN+rVV10 single point, 6 runs (spin-polarised, light settings): from 9 s (6 atoms, 432 k-points) to 20 s (12 atoms, 288 k-points) on 16 vCPUs (AMD EPYC), summing to 91 s.", "r²SCAN+rVV10 relaxation (3 atoms, 726 k-points, spin-polarised, 7 steps): 27 s on 4 vCPUs (AMD EPYC).", "r²SCAN+rVV10 relaxation, 5 runs (spin-polarised): from 15 s (3 atoms, 3,610 k-points, 5 steps) to 54 s (12 atoms, 1,000 k-points, 2 steps) on 16 vCPUs (AMD EPYC), summing to 2.2 min.", "r²SCAN+rVV10 single point with band energies, 2 runs (3 atoms, 4,000 k-points, spin-polarised): 14 s (bands at 706 k-points) and 15 s (bands at 260 k-points) on 16 vCPUs (AMD EPYC).", "r²SCAN+rVV10 single point with band energies, 3 runs (3 atoms, 4,000 k-points, spin-polarised): from 24 s (bands at 22 k-points) to 27 s (bands at 19 k-points) on 4 vCPUs (AMD EPYC), summing to 77 s.", "Together these used 78 vCPU-minutes."]}}